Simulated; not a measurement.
{"formula": "K2CdPu3O12", "space_group": "P2/c", "property": "relaxed structure and formation energy", "method": {"name": "r²SCAN", "program": "dft", "known_error": "On compounds of Pa to Cm in our tests, with or without rVV10, it missed over 50 measured formation enthalpies by 0.07 to 0.08 eV per atom and 147 volumes by 2.2% on average."}, "notes": ["The values with spin–orbit coupling rest on a further run, with no atom moved and the spins started along c. All the others leave it out. With Pa to Cm we haven't tested the coupling's effect on the formation energy against measurement, and it can differ much between functionals and between programs.", "The hull is built from a list of measured and predicted phases of these elements, in the same method. Most of those were relaxed by a learned potential and then loosely by DFT, which in a few left the potential's cell as it was.", "In our tests the cohesive energies of Th to Cm missed by up to 1 eV per atom.", "The density takes Pu's mass number as 244.", "A label such as Pu1 counts that element's sites, in the structure's order.", "The formation energy is relative to bcc K, hcp Cd, distorted δ-Pu (not its usual form, antiferromagnetic in r²SCAN, unlike the real metal) and O₂ molecules.", "Our list of phases has no other structure of this formula, so none was compared.", "A partly filled 5f shell has several states in r²SCAN, and a calculation can end in one that is up to 0.1 eV per atom above the lowest, with another gap and another ranking of the magnetic orders. An order of the 5f electrons can distort a crystal far more here than it really does: in our tests it strained a cubic one by 3.5%.", "The moments on plutonium are the spins alone, without the orbital moment, which opposes the spin and is usually as large or larger. The real moments on plutonium, and their order, may be quite different, or they may vanish.", "Plutonium has no stable isotope, so this crystal is radioactive.", "With spin–orbit coupling a gap in r²SCAN is usually too narrow, so it needn't be nearer the real one than the gap without.", "r²SCAN can choose the wrong magnetic order, or give one to a crystal that really has none."], "caution": "Some of these results are doubtful; see the notes after them.", "values": {"formation_energy_eV_per_atom": -2.296, "energy_above_hull_meV_per_atom": 57, "cohesive_energy_eV_per_atom": 4.88, "band_gap_eV": 1.21, "gap_is_direct": false, "least_direct_gap_eV": 1.23, "density_g_per_cm3": 6.38, "volume_Å3_per_atom": 16.12, "magnetic_order": "ferromagnetic", "kind_of_order_is_decided_in_this_method": false, "net_moment_μB_per_formula_unit": 4.0, "formation_energy_with_spin_orbit_eV_per_atom": -2.378, "band_gap_with_spin_orbit_eV": 0.91, "dimensions_of_bonding": 3, "is_polar": false, "nearest_neighbours_Å": {"Pu–O": 1.76, "Cd–O": 2.29, "K–O": 2.6}, "neighbours": {"K": "8 O (7 at 2.60 to 3.06 and 1 at 3.59 Å) [3 more O at 3.95 to 4.06 Å]", "Cd": "6 O (2 at 2.29, 2 at 2.32 and 2 at 2.48 Å)", "Pu1": "6 O (2 at 1.83, 2 at 2.05 and 2 at 2.15 Å, the nearest two 180° apart) [PuO₆ octahedron, uneven bonds]", "Pu2": "6 O (2 at 1.85, 2 at 1.98 and 2 at 2.20 Å) [PuO₆ octahedron, uneven bonds, angles 84 to 96°]", "Pu3": "6 O (2 at 1.76, 2 at 2.26 and 2 at 2.27 Å, the nearest two 179° apart) [PuO₆ octahedron, uneven bonds, angles 84 to 106°]", "O1": "2 Pu at 2.05 and 2.20 Å (134° apart) and 2 K at 2.77 and 2.87 Å", "O2": "1 Pu at 1.85 Å, 1 Cd at 2.32 Å and 1 K at 3.06 Å", "O3": "1 Pu at 1.83 Å, 1 Cd at 2.48 Å and 2 K at 3.00 and 3.59 Å", "O4": "2 Pu at 2.15 and 2.26 Å, 1 Cd at 2.29 Å and 1 K at 3.00 Å", "O5": "2 Pu at 1.98 and 2.27 Å (134° apart) and 1 K at 2.88 Å", "O6": "1 Pu at 1.76 Å and 1 K at 2.60 Å"}, "shortest_distances_of_other_pairs_Å": {"Cd–Pu": 3.36, "K–K": 3.9, "Pu–Pu": 3.91, "K–Pu": 3.95}, "lowest_mixture_of_other_formulas": [{"formula": "K2Pu2O7", "space_group": "P-1", "share_of_atoms": 0.611, "formation_energy_eV_per_atom": -2.639, "structure_is_by_analogy": true}, {"formula": "CdPuO4", "space_group": "Cmmm", "share_of_atoms": 0.333, "formation_energy_eV_per_atom": -2.216, "structure_is_by_analogy": true}, {"formula": "O2", "space_group": "C2/m", "share_of_atoms": 0.056, "formation_energy_eV_per_atom": -0.028, "structure_is_from": "the Materials Project"}], "energy_above_that_mixture_meV_per_atom": 57}, "structure": {"cell": {"a": 7.297, "b": 7.825, "c": 11.498, "beta": 117.89}, "sites": [["K", "4g", 0.3023, 0.2466, 0.3374], ["Cd", "2e", 0, 0.7767, 0.25], ["Pu", "2a", 0, 0, 0], ["Pu", "2c", 0, 0.5, 0], ["Pu", "2f", 0.5, 0.7409, 0.25], ["O", "4g", 0.0065, 0.2397, 0.0747], ["O", "4g", 0.1439, 0.4305, 0.9117], ["O", "4g", 0.2015, 0.0584, 0.9556], ["O", "4g", 0.2233, 0.0863, 0.6922], ["O", "4g", 0.2566, 0.4679, 0.6686], ["O", "4g", 0.4845, 0.2602, 0.5926]], "relaxed_in": "r²SCAN", "before_relaxation": {"source": "a calculated one from the Alexandria database", "space_group": "R-3m", "cell": {"a": 7.971, "c": 17.951}, "sites": [["K", "6c", 0, 0, 0.3656], ["Cd", "3a", 0, 0, 0], ["Pu", "9d", 0.5, 0, 0.5], ["O", "18h", 0.1272, 0.8728, 0.1806], ["O", "18h", 0.1461, 0.8539, 0.9374]]}}, "notes_on_the_results": {"notes": ["DFT reaches this structure both by itself and after a learned potential has taken the relaxation's first steps. No distortion of lower symmetry was looked for, except any that an order of spins or orbitals brings, so the crystal may be unstable against one.", "The crystal's relaxation began in space group R-3m with 18 atoms in the primitive cell, and didn't keep that symmetry.", "Through its 6 O, Cd shares edges with 2 Pu, and corners with 4 Pu. Through its 6 O, Pu1 shares edges with 2 Cd, and corners with 4 Pu (Pu–O–Pu 129 to 134°). Through their 6 O, Pu2 and Pu3 each share corners with 2 Cd and 4 Pu (Pu–O–Pu 129 to 134°). That count leaves out K.", "The magnetic order is undecided, since an order that lay near or below parallel spins in rougher runs has no final run on this structure.", "The band gap is indirect, from the zone-boundary point k = (0, 0.5, 0) to the zone-boundary point k = (0.5, 0, 0). Both edges of the gap belong to the majority spin. The least direct gap within one spin lies at the zone-boundary point k = (0.5, 0, 0). r²SCAN puts the filled 5f levels of plutonium too high and the empty ones too low, so the real gap may be much wider than r²SCAN's, as it was by 1.5 to 2 eV in our tests of three dioxides. Here k is in the reciprocal axes of the conventional cell.", "Its band edges weren't searched for again with spin–orbit coupling, so its gap with that may be too wide."]}, "run_times": {"relaxation_and_ground_state": ["The learned potential PET-OMat, first guess at the structure, which DFT may not use (18 atoms): 12 s on 4 vCPUs (Intel Xeon).", "r²SCAN single point, 6 runs (18 atoms): from 29 s (108 k-points, light settings) to 84 s (98 k-points, spin-polarised, light settings) on 4 vCPUs (Intel Xeon), summing to 5.3 min.", "r²SCAN single point, 46 runs (spin-polarised): from 16 s (36 atoms, 49 k-points, light settings) to 14 min (36 atoms, 54 k-points, light settings) on 16 vCPUs (Intel Xeon), summing to 93 min.", "r²SCAN relaxation, 13 runs (spin-polarised): from 16 s (18 atoms, 4×4×4 k-mesh, 2 steps) to 72 min (36 atoms, 36 k-points, 36 steps) on 16 vCPUs, summing to 2.8 h.", "r²SCAN relaxation, unconverged (36 atoms, 32 k-points, spin-polarised, 40 steps): 23 min on 16 vCPUs (Intel Xeon).", "r²SCAN single point with band energies, 3 runs (36 atoms, spin-polarised): from 2.0 min (12 k-points, bands at 15 k-points) to 6.5 min (72 k-points, bands at 47 k-points) on 16 vCPUs (Intel Xeon), summing to 15 min.", "r²SCAN+SOC single point with band energies (36 atoms, 12 k-points, bands at 15 k-points): 15 min on 16 vCPUs (Intel Xeon).", "Together these used 85 vCPU-hours."]}}